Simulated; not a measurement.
{"formula": "BaNiIrP2", "space_group": "I-4m2", "property": "electric field gradients and quadrupole couplings", "method": {"name": "r²SCAN", "program": "our DFT code", "known_error": "These runs use's own PAW data, which differ from the ground state's."}, "notes": ["The gradients are for atoms at rest. Vzz is the tensor's principal value of largest size. A coupling is the size of eQVzz/h, for the isotope's tabulated quadrupole moment Q (Stone, IAEA, INDC(NDS)-0833, 2021).", "Spin–orbit coupling is left out, which can move the gradients at and beside Ir. In our tests it moved some heavy elements' by next to nothing, and Bi's in Bi₂Se₃ by over half."], "caution": "Some of these results are doubtful; see the notes after them.", "values": {"sites": {"Ba": {"Vzz_1e21_V_per_m2": -8.67, "asymmetry": 0.0, "isotope": "137Ba", "quadrupole_coupling_size_MHz": 49.5, "highest_NQR_line_MHz": 24.7}, "Ni": {"Vzz_1e21_V_per_m2": 3.26, "asymmetry": 0.0, "isotope": "61Ni", "quadrupole_coupling_size_MHz": 12.8, "highest_NQR_line_MHz": 6.38}, "Ir": {"Vzz_1e21_V_per_m2": 1.44, "asymmetry": 0.0, "Vzz_axis": "along c", "isotope": "191Ir", "quadrupole_coupling_size_MHz": 28.4, "highest_NQR_line_MHz": 14.2}, "P": {"Vzz_1e21_V_per_m2": -1.47, "asymmetry": 0.28}}}, "structure": {"cell": {"a": 3.927, "c": 12.517}, "sites": [["Ba", "2a", 0, 0, 0], ["Ni", "2c", 0, 0.5, 0.25], ["Ir", "2d", 0, 0.5, 0.75], ["P", "4e", 0, 0, 0.3462]], "relaxed_in": "r²SCAN", "starting_structure": "a calculated one from the Open Quantum Materials Database"}, "ground_state": {"method": "r²SCAN", "program": "our DFT code", "energy_above_hull_meV_per_atom": 51, "magnetic_order": "none"}, "notes_on_the_results": {"notes": ["At Ir, a coarser mesh of k-points changes the gradient by 11%.", "By Löwdin's projections in our DFT code, Ir's d orbitals hold 8.05 electrons, and dxy + dx²−y² − (dxz + dyz)/2 − dz² is −0.17, with z along the axis of Vzz. These counts move charge from anions to cations, so they compare only between sites with like neighbours, and to about 0.03 electron. A positive imbalance makes Vzz more positive, but uneven p orbitals, which aren't counted, often outweigh it.", "The gradient at Ir is less sure than the known error says.", "The gradient at Ni is less sure than the known error says. In our repeats of gradients over 0.3 × 10²¹ V/m² that passed our other checks, our DFT code's and VASP's sizes differed by over a quarter at 17 of 48 sites of Ni, against 4% of the sites of most other elements.", "At Ba, Ni and P, a coarser mesh of k-points may change the gradient by up to a quarter, or by 0.04 × 10²¹ V/m² where it is small."]}, "run_times": {"this_property": ["Our DFT code, r²SCAN single point with electric field gradients (5 atoms, 3,969 k-points): 84 s on 4 vCPUs (Intel Xeon).", "Our DFT code, r²SCAN single point with electric field gradients on a coarser k-mesh as a check (5 atoms, 1,944 k-points): 23 s on 4 vCPUs (Intel Xeon).", "Our DFT code, r²SCAN single point (5 atoms, 972 k-points): 19 s on 4 vCPUs (AMD EPYC).", "Together these used 8.4 vCPU-minutes."]}}